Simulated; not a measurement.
{"formula": "Ca2InN2", "space_group": "C2/m", "property": "relaxed structure and formation energy", "method": {"name": "r²SCAN", "program": "dft", "known_error": "On compounds other than oxides and halides in our tests, it missed measured formation enthalpies by 0.06 eV per atom and volumes by 1.6% on average. Its competing phases and elements may have used any of our builds. Put on one zero, their energies agreed within 0.13 meV per atom in nine of ten, but about one magnetic run in fifty ended in another state."}, "notes": ["A learned potential took the relaxation's first steps, and DFT finished it. No distortion of lower symmetry was looked for, except any that an order of spins or orbitals brings, so the crystal may be unstable against one.", "A label such as Ca1 counts that element's sites, in the structure's order.", "The formation energy is relative to fcc Ca, tetragonal In and N₂ molecules.", "Our list of phases has no other structure of this formula, so none was compared."], "caution": "Some of these results are doubtful; see the notes after them.", "values": {"formation_energy_eV_per_atom": -0.683, "energy_above_hull_meV_per_atom": 111, "cohesive_energy_eV_per_atom": 3.91, "band_gap_eV": 0.0, "states_at_fermi_level_per_eV_per_atom": 0.06, "unenhanced_sommerfeld_coefficient_mJ_per_K2_per_mol_of_atoms": 0.15, "density_g_per_cm3": 4.25, "volume_Å3_per_atom": 17.43, "magnetic_order": "antiferromagnetic", "kind_of_order_is_decided_in_this_method": true, "net_moment_μB_per_formula_unit": 0.0, "dimensions_of_bonding": 3, "is_polar": false, "nearest_neighbours_Å": {"In–N": 2.14, "Ca–N": 2.36}, "neighbours": {"Ca1": "4 N (1 at 2.36, 1 at 2.42 and 2 at 2.50 Å) [CaN₄, with angles of 92, 95, 96 and 167°]", "Ca2": "5 N at 2.41 to 2.63 Å [CaN₅ square pyramid]", "In": "3 N (1 at 2.14, 1 at 2.16 and 1 at 2.29 Å) and 1 In at 3.10 Å [InN₃, flat, with angles of 92, 102 and 166°]", "N1": "1 In at 2.14 Å and 5 Ca at 2.36 to 2.54 Å", "N2": "2 In at 2.16 and 2.29 Å and 4 Ca (1 at 2.41, 2 at 2.50 and 1 at 2.63 Å)"}, "shortest_distances_of_other_pairs_Å": {"Ca–In": 3.18, "Ca–Ca": 3.19}, "lowest_mixture_of_other_formulas": [{"formula": "CaInN", "space_group": "Cmcm", "share_of_atoms": 0.6, "formation_energy_eV_per_atom": -0.752, "structure_is_from": "our own calculations"}, {"formula": "CaN", "space_group": "C2/m", "share_of_atoms": 0.4, "formation_energy_eV_per_atom": -0.856, "structure_is_by_analogy": true}], "energy_above_that_mixture_meV_per_atom": 111}, "structure": {"cell": {"a": 11.209, "b": 4.973, "c": 6.895, "beta": 114.93}, "sites": [["Ca", "4i", 0.0174, 0, 0.2419], ["Ca", "4i", 0.334, 0, 0.9225], ["In", "4i", 0.3474, 0, 0.3927], ["N", "4i", 0.1747, 0, 0.0976], ["N", "4i", 0.489, 0, 0.7238]], "relaxed_in": "r²SCAN", "before_relaxation": {"source": "a calculated one from the Alexandria database", "space_group": "C2/m", "cell": {"a": 11.267, "b": 4.98, "c": 6.943, "beta": 114.31}, "sites": [["Ca", "4i", 0.0172, 0, 0.2417], ["Ca", "4i", 0.3341, 0, 0.925], ["In", "4i", 0.345, 0, 0.3955], ["N", "4i", 0.1732, 0, 0.0958], ["N", "4i", 0.4916, 0, 0.725]]}}, "notes_on_the_results": {"notes": ["The hull is built from a list of measured and predicted phases of these elements, in the same method. Most of those were relaxed by a learned potential and then loosely by DFT, which in a few left the potential's cell as it was. Unlike the crystal, the competing phases and elements weren't searched for opposed orders of spins that no one atom holds, which could lower some of them.", "The states at the Fermi level are averaged over about 0.1 eV. Its bands overlap so little that this average may be what gives it most of them, so they and the Sommerfeld coefficient are only rough.", "Through its 4 N, Ca1 shares edges with 5 Ca, and corners with 4 Ca (Ca–N–Ca 93 to 177°) and 6 In. Through its 5 N, Ca2 shares edges with 7 Ca and 1 In, and corners with 4 Ca (Ca–N–Ca 93 to 177°) and 5 In. Through its 3 N, In shares edges with 1 Ca and 1 In, and corners with 11 Ca.", "Each spin is spread over several atoms or lies between them. The spin density's absolute value adds up to 0.60 μB per formula unit, and the moments within atomic spheres, without their signs, to 0.08. The state that counts as parallel spins has a net moment of 0.40 μB per formula unit. DFT often gives a metal weak moments that the real one lacks, so this one's may not be real.", "In its magnetic order, a distortion strains the crystal by up to 0.3% and shifts atoms by up to 0.08 Å, which is averaged out in the structure that is given. Before that averaging, Ca1 has 4 N at 2.36 to 2.53 Å.", "Any gap is under 0.05 eV, as the valence and conduction bands touch or nearly do. They are at most 0.01 eV apart.", "Its bands, in r²SCAN, touch or overlap only slightly, and that functional can close a real gap."]}, "run_times": {"relaxation_and_ground_state": ["The learned potential PET-MAD, first guess at the structure, which DFT may not use (10 atoms): 13 s on 4 vCPUs (AMD EPYC).", "r²SCAN single point, 3 runs (10 atoms): from 15 s (200 k-points, light settings) to 19 s (60 k-points, spin-polarised) on 4 vCPUs (AMD EPYC), summing to 49 s.", "r²SCAN single point, 9 runs: from 8 s to 35 s (both of those: 10 atoms, 200 k-points, spin-polarised, light settings) on 16 vCPUs, summing to 2.4 min.", "r²SCAN relaxation, 2 runs (10 atoms): 10 s (240 k-points, 6 steps) and 36 s (480 k-points, spin-polarised, 5 steps) on 16 vCPUs (AMD EPYC).", "r²SCAN single point, 19 runs (spin-polarised): from 22 s (20 atoms, 48 k-points, light settings) to 5.7 min (10 atoms, 480 k-points) on 4 vCPUs (Intel Xeon), summing to 33 min.", "r²SCAN single point, 5 runs (20 atoms, 288 k-points, spin-polarised): 70 s to 3.8 min each on 16 vCPUs (Intel Xeon), summing to 11 min.", "r²SCAN relaxation (20 atoms, 120 k-points, spin-polarised, 6 steps): 2.7 min on 16 vCPUs (Intel Xeon).", "r²SCAN single point with band energies, 3 runs (20 atoms, 288 k-points, spin-polarised): from 60 s (bands at 29 k-points) to 15 min (bands at 365 k-points) on 16 vCPUs (Intel Xeon), summing to 18 min.", "Together these used 11 vCPU-hours."]}}